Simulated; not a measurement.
{"formula": "Li3Ce2US6", "space_group": "C2/m", "property": "altermagnetism and spin splitting", "method": {"name": "r²SCAN", "program": "dft", "known_error": "Its classing of a given order agreed with a second analysis for all 137 antiferromagnets in our tests, so it is as sure as the calculated order and structure."}, "notes": ["These values belong to the calculated collinear order, which may well not be the real one, and another order would have others.", "In the calculated order, U spins are opposed in all of the U–U pairs at 6.64 Å and in none at 7.05 Å. In the calculated order, Ce spins are parallel out to 4.07 Å, and opposed in all of the Ce–Ce pairs at 6.64 Å and in none at 7.05 Å. The real crystal's pattern can be another.", "The values leave out spin–orbit coupling.", "The remaining notes are on the crystal's structure and ground state.", "r²SCAN leaves the 4f electron of trivalent Ce at the Fermi level, which can make an insulator a metal. A partly filled 4f shell has several states in r²SCAN, and a calculation can end in one that is up to 0.1 eV per atom above the lowest.", "A partly filled 5f shell has several states in r²SCAN, and a calculation can end in one that is up to 0.1 eV per atom above the lowest, with another gap and another ranking of the magnetic orders.", "The moments on uranium are the spins alone, without the orbital moment, which opposes the spin and is usually as large or larger. The real moments on uranium, and their order, may be quite different, or they may vanish.", "r²SCAN puts the filled 5f levels of uranium too high and the empty ones too low, so the real gap may be much wider than r²SCAN's.", "With spin–orbit coupling a gap in r²SCAN is usually too narrow, so it needn't be nearer the real one than the gap without.", "r²SCAN can choose the wrong magnetic order, or give one to a crystal that really has none."], "structure": {"cell": {"a": 7.049, "b": 12.213, "c": 6.644, "beta": 110.66}, "sites": [["Li", "2a", 0, 0, 0], ["Li", "4g", 0, 0.3373, 0], ["Ce", "4h", 0, 0.167, 0.5], ["U", "2d", 0, 0.5, 0.5], ["S", "4i", 0.2565, 0, 0.7554], ["S", "8j", 0.2493, 0.336, 0.7563]], "relaxed_in": "r²SCAN", "starting_structure": "a calculated one from the Alexandria database"}, "values": {"is_altermagnet": false, "largest_spin_moment_within_a_sphere_μB": 2.49}, "ground_state": {"method": "r²SCAN", "program": "dft", "energy_above_hull_meV_per_atom": 44, "magnetic_order": "antiferromagnetic"}, "notes_on_the_results": {"notes": ["It isn't an altermagnet, since a translation takes one spin's atoms to the other's, which makes the two spins' bands the same at every k-point. None of the orders that were searched is one."]}}